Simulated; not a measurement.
{"material": "amorphous Sr₀.₅Ti₀.₅O₀.₉₁N₀.₃₉ on GaN", "family": "amorphous insulators on GaN and silicon carbide", "design": {"channel": "GaN", "host": "Ti", "guest": "Sr", "share": 0.5, "nitrogen": 0.3}, "what": "one periodic stack of amorphous Sr₀.₅Ti₀.₅O₀.₉₁N₀.₃₉ and GaN(0001), with two interfaces", "formula": "Ga120Sr25Ti25H18N142O51", "method": "Quenched from the melt with the learned potential PET-MAD, and partly relaxed in r²SCAN with the channel's inner planes held. The barriers use this stack's line-up, HSE06 edges for the channel, and dielectric-dependent PBE0 edges for the vibrating glass. The channel is two mirrored halves, whose backs are capped with hydrogen and face each other across a gap.", "check_against_measurements": {"summary": "Barriers for holes were compared with 18 photoemission values from three groups, mostly of simple oxides on GaN. A change of insulator within one group's values was 0.63 eV off, against 1.03 eV for predicting no change, but among the metal oxides alone it was hardly better than predicting no change. Barriers for electrons failed the same check (1.6 eV off, no better than no change), and oxynitrides, the interface's own dipole and the other properties are unchecked.", "properties": {"barrier for holes": {"bar": "missed, with an error in a change of 0.63 eV, where 0.5 was allowed and predicting no change gives 1.03", "least_change_taken_as_resolved": "0.65 eV"}}, "failed": {"barrier for electrons": "an error in a change of 1.63 eV, against a bar of 0.50 and 1.60 for predicting no change"}}, "known_limit": "Against 12 measured cases on GaN and SiC, ten of this method's conduction edges were within about 0.8 eV, as often high as low. MgO's was about 3 eV too low, and that of an oxide of Al and Ti 1.5 eV too high. So a change in the barrier for electrons between insulators was no better than predicting none.", "caveats": ["By our own rule, a cell is partly crystallised if its cations' strongest Bragg peak is over half a perfect crystal's. Glassy ones have 0.15 to 0.4 of it, and some lie between.", "The hybrid's gaps of these glasses can miss those of real films by about 2 eV either way. Silica's is 9.9 eV against a measured 8.9 (Afanas'ev and Stesmans, 2000), and MgO's barriers on GaN are 2.3 eV for holes and 0.1 for electrons, against a measured 1.2 and 2.8 (Supardan and colleagues, 2019)."], "against_photoemission": "This very pair wasn't compared. In the check's TiO₂ on GaN, the insulator's conduction edge over the channel's valence edge is 0.53 eV above one group's measured value, and the barrier for holes is 0.34 eV above one group's measured value. Nitrogen moves the valence edge, and this design may miss by another amount.", "quench_ps": 13.8, "partly_crystallised": false, "strongest_bragg_peak_of_the_cations": 0.208, "barriers_ev": {"electrons": 1.518, "holes": -0.524}, "r2scan_gap_at_one_k_point_ev": 0.038, "largest_force_left_ev_angstrom": 0.331, "structure_from_learned_potential": {"lattice_angstrom": [[9.567, 5.524, 0.0], [-9.567, 5.524, 0.0], [0.0, 0.0, 49.02]], "sites_fractional": [["Ga", 0.0026, 0.5049, 0.5728], ["Ga", 0.1694, 0.8389, 0.5723], ["Ga", 0.0041, 0.0082, 0.5722], ["Ga", 0.1749, 0.3414, 0.5746], ["Ga", 0.3368, 0.6722, 0.5719], ["Ga", 0.333, 0.1688, 0.5725], ["Ga", 0.5014, 0.501, 0.5728], ["Ga", 0.669, 0.8351, 0.5635], ["Ga", 0.5004, 0.0073, 0.5667], ["Ga", 0.6648, 0.3338, 0.5733], ["Ga", 0.8365, 0.669, 0.5681], ["Ga", 0.8364, 0.1752, 0.5735], ["N", 0.1691, 0.6715, 0.56], ["N", 0.33, 0.0032, 0.5574], ["N", 0.1684, 0.1734, 0.56], ["N", 0.3382, 0.5056, 0.5595], ["N", 0.5025, 0.8371, 0.558], ["N", 0.5008, 0.3358, 0.5592], ["N", 0.6665, 0.6667, 0.5583], ["N", 0.8353, 0.0063, 0.5602], ["N", 0.6729, 0.1738, 0.5589], ["N", 0.8335, 0.4991, 0.5596], ["N", 0.003, 0.8401, 0.5588], ["N", 0.0051, 0.3378, 0.5604], ["Ga", 0.1665, 0.6671, 0.5194], ["Ga", 0.3313, 0.0005, 0.5181], ["Ga", 0.1678, 0.1686, 0.5196], ["Ga", 0.3334, 0.4998, 0.5195], ["Ga", 0.4979, 0.8328, 0.5174], ["Ga", 0.5, 0.3331, 0.5193], ["Ga", 0.6656, 0.6639, 0.5176], ["Ga", 0.8363, 0.0036, 0.5184], ["Ga", 0.6691, 0.1693, 0.5188], ["Ga", 0.8333, 0.4982, 0.5191], ["Ga", 0.0017, 0.8352, 0.5187], ["Ga", 0.0017, 0.3343, 0.5199], ["N", 0.0, 0.5, 0.5063], ["N", 0.1667, 0.8333, 0.5063], ["N", 0.0, 0.0, 0.5063], ["N", 0.1667, 0.3333, 0.5063], ["N", 0.3333, 0.6667, 0.5063], ["N", 0.3333, 0.1667, 0.5063], ["N", 0.5, 0.5, 0.5063], ["N", 0.6667, 0.8333, 0.5063], ["N", 0.5, 0.0, 0.5063], ["N", 0.6667, 0.3333, 0.5063], ["N", 0.8333, 0.6667, 0.5063], ["N", 0.8333, 0.1667, 0.5063], ["Ga", 0.0, 0.5, 0.4664], ["Ga", 0.1667, 0.8333, 0.4664], ["Ga", 0.0, 0.0, 0.4664], ["Ga", 0.1667, 0.3333, 0.4664], ["Ga", 0.3333, 0.6667, 0.4664], ["Ga", 0.3333, 0.1667, 0.4664], ["Ga", 0.5, 0.5, 0.4664], ["Ga", 0.6667, 0.8333, 0.4664], ["Ga", 0.5, 0.0, 0.4664], ["Ga", 0.6667, 0.3333, 0.4664], ["Ga", 0.8333, 0.6667, 0.4664], ["Ga", 0.8333, 0.1667, 0.4664], ["N", 0.1667, 0.6667, 0.4533], ["N", 0.3333, 1.0, 0.4533], ["N", 0.1667, 0.1667, 0.4533], ["N", 0.3333, 0.5, 0.4533], ["N", 0.5, 0.8333, 0.4533], ["N", 0.5, 0.3333, 0.4533], ["N", 0.6667, 0.6667, 0.4533], ["N", 0.8333, 1.0, 0.4533], ["N", 0.6667, 0.1667, 0.4533], ["N", 0.8333, 0.5, 0.4533], ["N", 0.0, 0.8333, 0.4533], ["N", 1.0, 0.3333, 0.4533], ["Ga", 0.1667, 0.6667, 0.4134], ["Ga", 0.3333, 1.0, 0.4134], ["Ga", 0.1667, 0.1667, 0.4134], ["Ga", 0.3333, 0.5, 0.4134], ["Ga", 0.5, 0.8333, 0.4134], ["Ga", 0.5, 0.3333, 0.4134], ["Ga", 0.6667, 0.6667, 0.4134], ["Ga", 0.8333, 1.0, 0.4134], ["Ga", 0.6667, 0.1667, 0.4134], ["Ga", 0.8333, 0.5, 0.4134], ["Ga", 0.0, 0.8333, 0.4134], ["Ga", 1.0, 0.3333, 0.4134], ["N", 0.0, 0.5, 0.4004], ["N", 0.1667, 0.8333, 0.4004], ["N", 0.0, 0.0, 0.4004], ["N", 0.1667, 0.3333, 0.4004], ["N", 0.3333, 0.6667, 0.4004], ["N", 0.3333, 0.1667, 0.4004], ["N", 0.5, 0.5, 0.4004], ["N", 0.6667, 0.8333, 0.4004], ["N", 0.5, 0.0, 0.4004], ["N", 0.6667, 0.3333, 0.4004], ["N", 0.8333, 0.6667, 0.4004], ["N", 0.8333, 0.1667, 0.4004], ["Ga", 0.0, 0.5, 0.3604], ["Ga", 0.1667, 0.8333, 0.3604], ["Ga", 0.0, 0.0, 0.3604], ["Ga", 0.1667, 0.3333, 0.3604], ["Ga", 0.3333, 0.6667, 0.3604], ["Ga", 0.3333, 0.1667, 0.3604], ["Ga", 0.5, 0.5, 0.3604], ["Ga", 0.6667, 0.8333, 0.3604], ["Ga", 0.5, 0.0, 0.3604], ["Ga", 0.6667, 0.3333, 0.3604], ["Ga", 0.8333, 0.6667, 0.3604], ["Ga", 0.8333, 0.1667, 0.3604], ["N", 0.1667, 0.6667, 0.3474], ["N", 0.3333, 1.0, 0.3474], ["N", 0.1667, 0.1667, 0.3474], ["N", 0.3333, 0.5, 0.3474], ["N", 0.5, 0.8333, 0.3474], ["N", 0.5, 0.3333, 0.3474], ["N", 0.6667, 0.6667, 0.3474], ["N", 0.8333, 1.0, 0.3474], ["N", 0.6667, 0.1667, 0.3474], ["N", 0.8333, 0.5, 0.3474], ["N", 0.0, 0.8333, 0.3474], ["N", 1.0, 0.3333, 0.3474], ["H", 0.3333, 1.0, 0.3266], ["H", 0.1667, 0.1667, 0.3266], ["H", 0.3333, 0.5, 0.3266], ["H", 0.5, 0.8333, 0.3266], ["H", 0.6667, 0.6667, 0.3266], ["H", 0.6667, 0.1667, 0.3266], ["H", 0.8333, 0.5, 0.3266], ["H", 0.0, 0.8333, 0.3266], ["H", 1.0, 0.3333, 0.3266], ["Ga", 0.9978, 0.4986, 0.9981], ["Ga", 0.1638, 0.8299, 0.0032], ["Ga", 0.9927, 0.9983, 0.998], ["Ga", 0.1646, 0.3342, 0.0086], ["Ga", 0.3325, 0.6662, 0.9999], ["Ga", 0.333, 0.1597, 0.9987], ["Ga", 0.5008, 0.4966, 0.0008], ["Ga", 0.6599, 0.8287, 0.0006], ["Ga", 0.4985, 0.9977, 0.0081], ["Ga", 0.6682, 0.3313, 0.9968], ["Ga", 0.8311, 0.6706, 0.9977], ["Ga", 0.8315, 0.1621, 0.9979], ["N", 0.1634, 0.6607, 0.0138], ["N", 0.3313, 0.997, 0.0146], ["N", 0.1633, 0.164, 0.0119], ["N", 0.3332, 0.5003, 0.0142], ["N", 0.496, 0.83, 0.0146], ["N", 0.5004, 0.3267, 0.012], ["N", 0.6656, 0.6649, 0.0136], ["N", 0.8291, 0.9982, 0.0126], ["N", 0.6682, 0.1662, 0.0121], ["N", 0.8323, 0.5017, 0.0107], ["N", 0.9975, 0.836, 0.0124], ["N", 0.9942, 0.331, 0.0125], ["Ga", 0.1662, 0.665, 0.0533], ["Ga", 0.3318, 0.9999, 0.0545], ["Ga", 0.1661, 0.1637, 0.0534], ["Ga", 0.3358, 0.5023, 0.0543], ["Ga", 0.4998, 0.8312, 0.0544], ["Ga", 0.5008, 0.3324, 0.0523], ["Ga", 0.6675, 0.6665, 0.0531], ["Ga", 0.833, 0.9999, 0.0526], ["Ga", 0.6691, 0.1693, 0.0533], ["Ga", 0.8332, 0.5011, 0.0518], ["Ga", 0.9981, 0.8331, 0.0528], ["Ga", 0.997, 0.3336, 0.0537], ["N", 0.0, 0.5, 0.066], ["N", 0.1667, 0.8333, 0.066], ["N", 0.0, 0.0, 0.066], ["N", 0.1667, 0.3333, 0.066], ["N", 0.3333, 0.6667, 0.066], ["N", 0.3333, 0.1667, 0.066], ["N", 0.5, 0.5, 0.066], ["N", 0.6667, 0.8333, 0.066], ["N", 0.5, 0.0, 0.066], ["N", 0.6667, 0.3333, 0.066], ["N", 0.8333, 0.6667, 0.066], ["N", 0.8333, 0.1667, 0.066], ["Ga", 0.0, 0.5, 0.106], ["Ga", 0.1667, 0.8333, 0.106], ["Ga", 0.0, 0.0, 0.106], ["Ga", 0.1667, 0.3333, 0.106], ["Ga", 0.3333, 0.6667, 0.106], ["Ga", 0.3333, 0.1667, 0.106], ["Ga", 0.5, 0.5, 0.106], ["Ga", 0.6667, 0.8333, 0.106], ["Ga", 0.5, 0.0, 0.106], ["Ga", 0.6667, 0.3333, 0.106], ["Ga", 0.8333, 0.6667, 0.106], ["Ga", 0.8333, 0.1667, 0.106], ["N", 0.1667, 0.6667, 0.119], ["N", 0.3333, 1.0, 0.119], ["N", 0.1667, 0.1667, 0.119], ["N", 0.3333, 0.5, 0.119], ["N", 0.5, 0.8333, 0.119], ["N", 0.5, 0.3333, 0.119], ["N", 0.6667, 0.6667, 0.119], ["N", 0.8333, 1.0, 0.119], ["N", 0.6667, 0.1667, 0.119], ["N", 0.8333, 0.5, 0.119], ["N", 0.0, 0.8333, 0.119], ["N", 1.0, 0.3333, 0.119], ["Ga", 0.1667, 0.6667, 0.1589], ["Ga", 0.3333, 1.0, 0.1589], ["Ga", 0.1667, 0.1667, 0.1589], ["Ga", 0.3333, 0.5, 0.1589], ["Ga", 0.5, 0.8333, 0.1589], ["Ga", 0.5, 0.3333, 0.1589], ["Ga", 0.6667, 0.6667, 0.1589], ["Ga", 0.8333, 1.0, 0.1589], ["Ga", 0.6667, 0.1667, 0.1589], ["Ga", 0.8333, 0.5, 0.1589], ["Ga", 0.0, 0.8333, 0.1589], ["Ga", 1.0, 0.3333, 0.1589], ["N", 0.0, 0.5, 0.172], ["N", 0.1667, 0.8333, 0.172], ["N", 0.0, 0.0, 0.172], ["N", 0.1667, 0.3333, 0.172], ["N", 0.3333, 0.6667, 0.172], ["N", 0.3333, 0.1667, 0.172], ["N", 0.5, 0.5, 0.172], ["N", 0.6667, 0.8333, 0.172], ["N", 0.5, 0.0, 0.172], ["N", 0.6667, 0.3333, 0.172], ["N", 0.8333, 0.6667, 0.172], ["N", 0.8333, 0.1667, 0.172], ["Ga", 0.0, 0.5, 0.2119], ["Ga", 0.1667, 0.8333, 0.2119], ["Ga", 0.0, 0.0, 0.2119], ["Ga", 0.1667, 0.3333, 0.2119], ["Ga", 0.3333, 0.6667, 0.2119], ["Ga", 0.3333, 0.1667, 0.2119], ["Ga", 0.5, 0.5, 0.2119], ["Ga", 0.6667, 0.8333, 0.2119], ["Ga", 0.5, 0.0, 0.2119], ["Ga", 0.6667, 0.3333, 0.2119], ["Ga", 0.8333, 0.6667, 0.2119], ["Ga", 0.8333, 0.1667, 0.2119], ["N", 0.1667, 0.6667, 0.225], ["N", 0.3333, 1.0, 0.225], ["N", 0.1667, 0.1667, 0.225], ["N", 0.3333, 0.5, 0.225], ["N", 0.5, 0.8333, 0.225], ["N", 0.5, 0.3333, 0.225], ["N", 0.6667, 0.6667, 0.225], ["N", 0.8333, 1.0, 0.225], ["N", 0.6667, 0.1667, 0.225], ["N", 0.8333, 0.5, 0.225], ["N", 0.0, 0.8333, 0.225], ["N", 1.0, 0.3333, 0.225], ["H", 0.3333, 1.0, 0.2458], ["H", 0.1667, 0.1667, 0.2458], ["H", 0.3333, 0.5, 0.2458], ["H", 0.5, 0.8333, 0.2458], ["H", 0.6667, 0.6667, 0.2458], ["H", 0.6667, 0.1667, 0.2458], ["H", 0.8333, 0.5, 0.2458], ["H", 0.0, 0.8333, 0.2458], ["H", 1.0, 0.3333, 0.2458], ["O", 0.4325, 0.3218, 0.9062], ["Sr", 0.1281, 0.4982, 0.8925], ["N", 0.7739, 0.609, 0.8212], ["Ti", 0.7012, 0.3288, 0.7304], ["N", 0.4274, 0.8831, 0.8688], ["O", 0.3473, 0.5647, 0.8642], ["N", 0.7213, 0.7478, 0.7016], ["O", 0.6974, 0.5065, 0.6585], ["O", 0.0938, 0.1357, 0.9131], ["Ti", 0.4417, 0.7409, 0.8477], ["Sr", 0.8512, 0.1442, 0.7123], ["O", 0.6403, 0.1276, 0.9138], ["N", 0.6283, 0.8156, 0.9627], ["N", 0.1917, 0.9821, 0.8784], ["O", 0.0211, 0.5045, 0.9598], ["O", 0.4865, 0.0067, 0.6035], ["Ti", 0.4857, 0.3241, 0.6267], ["O", 0.642, 0.3241, 0.6113], ["O", 0.8446, 0.6859, 0.6059], ["O", 0.0037, 0.4988, 0.6113], ["Ti", 0.5331, 0.0046, 0.7514], ["Sr", 0.4809, 0.7023, 0.7775], ["Ti", 0.1743, 0.6704, 0.9498], ["O", 0.9614, 0.9971, 0.9594], ["Sr", 0.6689, 0.491, 0.9304], ["O", 0.4031, 0.9599, 0.6549], ["Ti", 0.7633, 0.8165, 0.9432], ["Sr", 0.9631, 0.8304, 0.8438], ["Ti", 0.1424, 0.1207, 0.8767], ["Sr", 0.2808, 0.2964, 0.9434], ["Ti", 0.9562, 0.3785, 0.7663], ["N", 0.1595, 0.6551, 0.695], ["Sr", 0.2247, 0.8005, 0.805], ["Ti", 0.7939, 0.867, 0.6729], ["Sr", 0.1634, 0.1925, 0.6568], ["O", 0.9956, 0.9997, 0.6108], ["Sr", 0.552, 0.2149, 0.8773], ["N", 0.0675, 0.381, 0.7348], ["O", 0.4216, 0.2881, 0.6613], ["N", 0.0144, 0.3662, 0.6627], ["O", 0.6932, 0.2391, 0.698], ["O", 0.8582, 0.489, 0.7394], ["Ti", 0.9942, 0.8439, 0.622], ["Ti", 0.2347, 0.8287, 0.8771], ["O", 0.0119, 0.5343, 0.7879], ["O", 0.697, 0.3242, 0.9596], ["O", 0.6873, 0.685, 0.7613], ["Ti", 0.738, 0.8246, 0.7372], ["Sr", 0.5058, 0.8885, 0.921], ["N", 0.6267, 0.9045, 0.7388], ["O", 0.207, 0.7374, 0.9137], ["O", 0.3867, 0.5303, 0.7364], ["N", 0.7446, 0.2102, 0.7567], ["N", 0.5117, 0.5008, 0.6127], ["Sr", 0.8826, 0.4726, 0.835], ["Sr", 0.4212, 0.1442, 0.6992], ["O", 0.267, 0.2973, 0.862], ["Sr", 0.5157, 0.4112, 0.7707], ["O", 0.1827, 0.9541, 0.6909], ["O", 0.9901, 0.0612, 0.8557], ["O", 0.9267, 0.7963, 0.6559], ["Sr", 0.4783, 0.8087, 0.6956], ["Sr", 0.185, 0.6867, 0.6439], ["Ti", 0.4695, 0.6229, 0.9446], ["O", 0.8504, 0.1762, 0.96], ["Ti", 0.7824, 0.2779, 0.9304], ["Sr", 0.707, 0.1075, 0.8046], ["O", 0.1616, 0.8091, 0.9661], ["Sr", 0.0621, 0.0888, 0.7825], ["N", 0.1108, 0.6901, 0.8555], ["Sr", 0.9015, 0.6821, 0.7749], ["Sr", 0.7583, 0.3187, 0.6527], ["O", 0.0423, 0.8122, 0.7315], ["Sr", 0.2362, 0.4229, 0.8195], ["Ti", 0.0651, 0.9902, 0.7165], ["O", 0.7995, 0.4046, 0.9061], ["O", 0.7171, 0.9824, 0.6741], ["Ti", 0.1979, 0.8223, 0.7129], ["N", 0.1661, 0.8541, 0.612], ["N", 0.6584, 0.7525, 0.644], ["O", 0.5664, 0.3778, 0.7227], ["O", 0.2269, 0.3482, 0.6974], ["N", 0.3365, 0.6767, 0.961], ["N", 0.1902, 0.3712, 0.614], ["N", 0.6302, 0.795, 0.8393], ["Sr", 0.7665, 0.0481, 0.87], ["O", 0.3637, 0.6903, 0.6096], ["O", 0.9665, 0.2624, 0.7922], ["Ti", 0.1532, 0.471, 0.6899], ["O", 0.941, 0.2628, 0.9117], ["O", 0.8463, 0.1888, 0.6122], ["O", 0.5736, 0.5028, 0.8671], ["O", 0.7941, 0.9658, 0.9158], ["O", 0.2553, 0.3189, 0.774], ["O", 0.9768, 0.0257, 0.6874], ["Ti", 0.407, 0.4415, 0.8838], ["Ti", 0.6958, 0.6219, 0.6325], ["N", 0.3801, 0.9277, 0.726], ["N", 0.6099, 0.2105, 0.7615], ["Ti", 0.9303, 0.1168, 0.9321], ["O", 0.9212, 0.9744, 0.742], ["O", 0.3384, 0.5058, 0.9157], ["N", 0.338, 0.1645, 0.6116], ["O", 0.479, 0.5176, 0.809], ["O", 0.473, 0.9286, 0.7842], ["O", 0.8266, 0.702, 0.9599], ["Ti", 0.2272, 0.3601, 0.7381], ["Sr", 0.624, 0.9458, 0.6296], ["O", 0.1987, 0.147, 0.7308], ["Ti", 0.6204, 0.6103, 0.8337], ["Ti", 0.3483, 0.0025, 0.6235], ["Sr", 0.8715, 0.6269, 0.6985], ["O", 0.3386, 0.677, 0.8161], ["O", 0.7283, 0.2222, 0.8456], ["Ti", 0.0158, 0.3486, 0.6249], ["Ti", 0.3625, 0.5418, 0.6279], ["Sr", 0.4928, 0.5009, 0.6927], ["N", 0.4845, 0.4945, 0.9632], ["Sr", 0.1348, 0.9482, 0.9337], ["N", 0.3223, 0.5643, 0.6628], ["O", 0.3007, 0.1181, 0.9631], ["O", 0.0679, 0.892, 0.8003], ["O", 0.6297, 0.6865, 0.9194]]}, "structure_after_r2scan": {"lattice_angstrom": [[9.567, 5.524, 0.0], [-9.567, 5.524, 0.0], [0.0, 0.0, 49.02]], "sites_fractional": [["Ga", 0.0005, 0.5019, 0.5732], ["Ga", 0.1663, 0.8352, 0.5723], ["Ga", 0.9999, 0.0056, 0.5726], ["Ga", 0.1723, 0.3377, 0.5741], ["Ga", 0.3369, 0.6721, 0.5714], ["Ga", 0.3308, 0.166, 0.5724], ["Ga", 0.5025, 0.5021, 0.5727], ["Ga", 0.667, 0.8343, 0.5748], ["Ga", 0.5001, 0.0012, 0.5676], ["Ga", 0.6638, 0.331, 0.5735], ["Ga", 0.8327, 0.667, 0.569], ["Ga", 0.8334, 0.1679, 0.5738], ["N", 0.1662, 0.668, 0.5598], ["N", 0.3301, 0.0008, 0.5578], ["N", 0.167, 0.1703, 0.5597], ["N", 0.3363, 0.5032, 0.5595], ["N", 0.5004, 0.8341, 0.5577], ["N", 0.4996, 0.3337, 0.5594], ["N", 0.666, 0.6664, 0.5587], ["N", 0.835, 0.0044, 0.5595], ["N", 0.6706, 0.1709, 0.5591], ["N", 0.8322, 0.4974, 0.5598], ["N", 0.0004, 0.8372, 0.559], ["N", 0.0024, 0.3351, 0.5604], ["Ga", 0.1667, 0.6669, 0.5197], ["Ga", 0.3321, 0.0002, 0.5187], ["Ga", 0.1665, 0.1674, 0.5198], ["Ga", 0.3336, 0.4999, 0.5197], ["Ga", 0.5005, 0.8326, 0.5187], ["Ga", 0.5001, 0.3335, 0.5197], ["Ga", 0.6656, 0.6668, 0.5192], ["Ga", 0.8331, 0.0005, 0.5198], ["Ga", 0.6687, 0.1684, 0.5193], ["Ga", 0.833, 0.4986, 0.5196], ["Ga", 0.0007, 0.8347, 0.5192], ["Ga", 0.0005, 0.3331, 0.5203], ["N", 0.0, 0.5, 0.5063], ["N", 0.1667, 0.8333, 0.5063], ["N", 0.0, 0.0, 0.5063], ["N", 0.1667, 0.3333, 0.5063], ["N", 0.3333, 0.6667, 0.5063], ["N", 0.3333, 0.1667, 0.5063], ["N", 0.5, 0.5, 0.5063], ["N", 0.6667, 0.8333, 0.5063], ["N", 0.5, 0.0, 0.5063], ["N", 0.6667, 0.3333, 0.5063], ["N", 0.8333, 0.6667, 0.5063], ["N", 0.8333, 0.1667, 0.5063], ["Ga", 0.0, 0.5, 0.4664], ["Ga", 0.1667, 0.8333, 0.4664], ["Ga", 0.0, 0.0, 0.4664], ["Ga", 0.1667, 0.3333, 0.4664], ["Ga", 0.3333, 0.6667, 0.4664], ["Ga", 0.3333, 0.1667, 0.4664], ["Ga", 0.5, 0.5, 0.4664], ["Ga", 0.6667, 0.8333, 0.4664], ["Ga", 0.5, 0.0, 0.4664], ["Ga", 0.6667, 0.3333, 0.4664], ["Ga", 0.8333, 0.6667, 0.4664], ["Ga", 0.8333, 0.1667, 0.4664], ["N", 0.1667, 0.6667, 0.4533], ["N", 0.3333, 1.0, 0.4533], ["N", 0.1667, 0.1667, 0.4533], ["N", 0.3333, 0.5, 0.4533], ["N", 0.5, 0.8333, 0.4533], ["N", 0.5, 0.3333, 0.4533], ["N", 0.6667, 0.6667, 0.4533], ["N", 0.8333, 1.0, 0.4533], ["N", 0.6667, 0.1667, 0.4533], ["N", 0.8333, 0.5, 0.4533], ["N", 0.0, 0.8333, 0.4533], ["N", 1.0, 0.3333, 0.4533], ["Ga", 0.1667, 0.6667, 0.4134], ["Ga", 0.3333, 1.0, 0.4134], ["Ga", 0.1667, 0.1667, 0.4134], ["Ga", 0.3333, 0.5, 0.4134], ["Ga", 0.5, 0.8333, 0.4134], ["Ga", 0.5, 0.3333, 0.4134], ["Ga", 0.6667, 0.6667, 0.4134], ["Ga", 0.8333, 1.0, 0.4134], ["Ga", 0.6667, 0.1667, 0.4134], ["Ga", 0.8333, 0.5, 0.4134], ["Ga", 0.0, 0.8333, 0.4134], ["Ga", 1.0, 0.3333, 0.4134], ["N", 0.0, 0.5, 0.4004], ["N", 0.1667, 0.8333, 0.4004], ["N", 0.0, 0.0, 0.4004], ["N", 0.1667, 0.3333, 0.4004], ["N", 0.3333, 0.6667, 0.4004], ["N", 0.3333, 0.1667, 0.4004], ["N", 0.5, 0.5, 0.4004], ["N", 0.6667, 0.8333, 0.4004], ["N", 0.5, 0.0, 0.4004], ["N", 0.6667, 0.3333, 0.4004], ["N", 0.8333, 0.6667, 0.4004], ["N", 0.8333, 0.1667, 0.4004], ["Ga", 0.0, 0.5, 0.3604], ["Ga", 0.1667, 0.8333, 0.3604], ["Ga", 0.0, 0.0, 0.3604], ["Ga", 0.1667, 0.3333, 0.3604], ["Ga", 0.3333, 0.6667, 0.3604], ["Ga", 0.3333, 0.1667, 0.3604], ["Ga", 0.5, 0.5, 0.3604], ["Ga", 0.6667, 0.8333, 0.3604], ["Ga", 0.5, 0.0, 0.3604], ["Ga", 0.6667, 0.3333, 0.3604], ["Ga", 0.8333, 0.6667, 0.3604], ["Ga", 0.8333, 0.1667, 0.3604], ["N", 0.1667, 0.6667, 0.3474], ["N", 0.3333, 1.0, 0.3474], ["N", 0.1667, 0.1667, 0.3474], ["N", 0.3333, 0.5, 0.3474], ["N", 0.5, 0.8333, 0.3474], ["N", 0.5, 0.3333, 0.3474], ["N", 0.6667, 0.6667, 0.3474], ["N", 0.8333, 1.0, 0.3474], ["N", 0.6667, 0.1667, 0.3474], ["N", 0.8333, 0.5, 0.3474], ["N", 0.0, 0.8333, 0.3474], ["N", 1.0, 0.3333, 0.3474], ["H", 0.3333, 1.0, 0.3266], ["H", 0.1667, 0.1667, 0.3266], ["H", 0.3333, 0.5, 0.3266], ["H", 0.5, 0.8333, 0.3266], ["H", 0.6667, 0.6667, 0.3266], ["H", 0.6667, 0.1667, 0.3266], ["H", 0.8333, 0.5, 0.3266], ["H", 0.0, 0.8333, 0.3266], ["H", 1.0, 0.3333, 0.3266], ["Ga", 0.9995, 0.497, 0.9988], ["Ga", 0.1651, 0.8292, 0.0034], ["Ga", 0.9953, 0.9991, 0.9985], ["Ga", 0.167, 0.3341, 0.0027], ["Ga", 0.3346, 0.6652, 0.0001], ["Ga", 0.3317, 0.1567, 0.999], ["Ga", 0.5022, 0.4974, 0.0005], ["Ga", 0.6623, 0.8294, 0.0009], ["Ga", 0.5002, 0.9979, 0.0077], ["Ga", 0.6696, 0.333, 0.9961], ["Ga", 0.8329, 0.6707, 0.9974], ["Ga", 0.8349, 0.1641, 0.998], ["N", 0.1654, 0.6605, 0.0142], ["N", 0.3327, 0.9951, 0.015], ["N", 0.1649, 0.1633, 0.0125], ["N", 0.3348, 0.4995, 0.0141], ["N", 0.498, 0.8307, 0.0148], ["N", 0.5011, 0.3261, 0.0119], ["N", 0.6681, 0.6655, 0.0138], ["N", 0.8308, 0.999, 0.0129], ["N", 0.6694, 0.167, 0.0119], ["N", 0.8337, 0.5021, 0.0109], ["N", 0.9987, 0.8352, 0.0126], ["N", 0.9968, 0.3307, 0.013], ["Ga", 0.1663, 0.6647, 0.0532], ["Ga", 0.332, 0.9999, 0.0544], ["Ga", 0.1661, 0.1656, 0.0527], ["Ga", 0.334, 0.5003, 0.0535], ["Ga", 0.4997, 0.8312, 0.0543], ["Ga", 0.5008, 0.3324, 0.0519], ["Ga", 0.6675, 0.6663, 0.0529], ["Ga", 0.8333, 0.0003, 0.0525], ["Ga", 0.6697, 0.1697, 0.0529], ["Ga", 0.8334, 0.5012, 0.0515], ["Ga", 0.9981, 0.8333, 0.0526], ["Ga", 0.9993, 0.3335, 0.0529], ["N", 0.0, 0.5, 0.066], ["N", 0.1667, 0.8333, 0.066], ["N", 0.0, 0.0, 0.066], ["N", 0.1667, 0.3333, 0.066], ["N", 0.3333, 0.6667, 0.066], ["N", 0.3333, 0.1667, 0.066], ["N", 0.5, 0.5, 0.066], ["N", 0.6667, 0.8333, 0.066], ["N", 0.5, 0.0, 0.066], ["N", 0.6667, 0.3333, 0.066], ["N", 0.8333, 0.6667, 0.066], ["N", 0.8333, 0.1667, 0.066], ["Ga", 0.0, 0.5, 0.106], ["Ga", 0.1667, 0.8333, 0.106], ["Ga", 0.0, 0.0, 0.106], ["Ga", 0.1667, 0.3333, 0.106], ["Ga", 0.3333, 0.6667, 0.106], ["Ga", 0.3333, 0.1667, 0.106], ["Ga", 0.5, 0.5, 0.106], ["Ga", 0.6667, 0.8333, 0.106], ["Ga", 0.5, 0.0, 0.106], ["Ga", 0.6667, 0.3333, 0.106], ["Ga", 0.8333, 0.6667, 0.106], ["Ga", 0.8333, 0.1667, 0.106], ["N", 0.1667, 0.6667, 0.119], ["N", 0.3333, 1.0, 0.119], ["N", 0.1667, 0.1667, 0.119], ["N", 0.3333, 0.5, 0.119], ["N", 0.5, 0.8333, 0.119], ["N", 0.5, 0.3333, 0.119], ["N", 0.6667, 0.6667, 0.119], ["N", 0.8333, 1.0, 0.119], ["N", 0.6667, 0.1667, 0.119], ["N", 0.8333, 0.5, 0.119], ["N", 0.0, 0.8333, 0.119], ["N", 1.0, 0.3333, 0.119], ["Ga", 0.1667, 0.6667, 0.1589], ["Ga", 0.3333, 1.0, 0.1589], ["Ga", 0.1667, 0.1667, 0.1589], ["Ga", 0.3333, 0.5, 0.1589], ["Ga", 0.5, 0.8333, 0.1589], ["Ga", 0.5, 0.3333, 0.1589], ["Ga", 0.6667, 0.6667, 0.1589], ["Ga", 0.8333, 1.0, 0.1589], ["Ga", 0.6667, 0.1667, 0.1589], ["Ga", 0.8333, 0.5, 0.1589], ["Ga", 0.0, 0.8333, 0.1589], ["Ga", 1.0, 0.3333, 0.1589], ["N", 0.0, 0.5, 0.172], ["N", 0.1667, 0.8333, 0.172], ["N", 0.0, 0.0, 0.172], ["N", 0.1667, 0.3333, 0.172], ["N", 0.3333, 0.6667, 0.172], ["N", 0.3333, 0.1667, 0.172], ["N", 0.5, 0.5, 0.172], ["N", 0.6667, 0.8333, 0.172], ["N", 0.5, 0.0, 0.172], ["N", 0.6667, 0.3333, 0.172], ["N", 0.8333, 0.6667, 0.172], ["N", 0.8333, 0.1667, 0.172], ["Ga", 0.0, 0.5, 0.2119], ["Ga", 0.1667, 0.8333, 0.2119], ["Ga", 0.0, 0.0, 0.2119], ["Ga", 0.1667, 0.3333, 0.2119], ["Ga", 0.3333, 0.6667, 0.2119], ["Ga", 0.3333, 0.1667, 0.2119], ["Ga", 0.5, 0.5, 0.2119], ["Ga", 0.6667, 0.8333, 0.2119], ["Ga", 0.5, 0.0, 0.2119], ["Ga", 0.6667, 0.3333, 0.2119], ["Ga", 0.8333, 0.6667, 0.2119], ["Ga", 0.8333, 0.1667, 0.2119], ["N", 0.1667, 0.6667, 0.225], ["N", 0.3333, 1.0, 0.225], ["N", 0.1667, 0.1667, 0.225], ["N", 0.3333, 0.5, 0.225], ["N", 0.5, 0.8333, 0.225], ["N", 0.5, 0.3333, 0.225], ["N", 0.6667, 0.6667, 0.225], ["N", 0.8333, 1.0, 0.225], ["N", 0.6667, 0.1667, 0.225], ["N", 0.8333, 0.5, 0.225], ["N", 0.0, 0.8333, 0.225], ["N", 1.0, 0.3333, 0.225], ["H", 0.3333, 1.0, 0.2458], ["H", 0.1667, 0.1667, 0.2458], ["H", 0.3333, 0.5, 0.2458], ["H", 0.5, 0.8333, 0.2458], ["H", 0.6667, 0.6667, 0.2458], ["H", 0.6667, 0.1667, 0.2458], ["H", 0.8333, 0.5, 0.2458], ["H", 0.0, 0.8333, 0.2458], ["H", 1.0, 0.3333, 0.2458], ["O", 0.45, 0.3241, 0.9042], ["Sr", 0.1264, 0.4974, 0.8926], ["N", 0.781, 0.6183, 0.8228], ["Ti", 0.6931, 0.3237, 0.7331], ["N", 0.4292, 0.8843, 0.8711], ["O", 0.3506, 0.5662, 0.8659], ["N", 0.7189, 0.7366, 0.7043], ["O", 0.7031, 0.5088, 0.6597], ["O", 0.1036, 0.1358, 0.9151], ["Ti", 0.4429, 0.7434, 0.8487], ["Sr", 0.8475, 0.1389, 0.7151], ["O", 0.6494, 0.141, 0.9132], ["N", 0.6299, 0.8188, 0.9633], ["N", 0.2023, 0.9847, 0.8805], ["O", 0.0274, 0.5006, 0.9612], ["O", 0.4874, 0.0008, 0.6045], ["Ti", 0.4797, 0.3171, 0.626], ["O", 0.6399, 0.3232, 0.6116], ["O", 0.8428, 0.6777, 0.6072], ["O", 0.0039, 0.4945, 0.6114], ["Ti", 0.5317, 0.0004, 0.754], ["Sr", 0.4644, 0.6846, 0.7771], ["Ti", 0.1778, 0.6662, 0.9503], ["O", 0.9616, 0.9947, 0.9606], ["Sr", 0.6821, 0.4976, 0.9264], ["O", 0.3885, 0.9573, 0.6549], ["Ti", 0.7662, 0.8201, 0.9439], ["Sr", 0.9729, 0.8336, 0.8448], ["Ti", 0.1524, 0.1236, 0.8784], ["Sr", 0.3068, 0.2911, 0.9418], ["Ti", 0.9468, 0.3502, 0.7731], ["N", 0.1653, 0.653, 0.6954], ["Sr", 0.2133, 0.7824, 0.804], ["Ti", 0.7921, 0.862, 0.6763], ["Sr", 0.1578, 0.17, 0.6587], ["O", 0.9974, 0.9977, 0.611], ["Sr", 0.5178, 0.1709, 0.875], ["N", 0.0541, 0.3498, 0.7431], ["O", 0.4244, 0.2821, 0.6611], ["N", 0.0137, 0.3669, 0.6618], ["O", 0.7046, 0.247, 0.6999], ["O", 0.8228, 0.4992, 0.7406], ["Ti", 0.9911, 0.8398, 0.6227], ["Ti", 0.2349, 0.8244, 0.8783], ["O", 0.9952, 0.5157, 0.7912], ["O", 0.6998, 0.3301, 0.9592], ["O", 0.6703, 0.6679, 0.7639], ["Ti", 0.7336, 0.8113, 0.7403], ["Sr", 0.5156, 0.9011, 0.9226], ["N", 0.6291, 0.8994, 0.7428], ["O", 0.2068, 0.7337, 0.9147], ["O", 0.3675, 0.5444, 0.7317], ["N", 0.7452, 0.2095, 0.7603], ["N", 0.5036, 0.495, 0.613], ["Sr", 0.8702, 0.4645, 0.8366], ["Sr", 0.4379, 0.1295, 0.6961], ["O", 0.276, 0.2967, 0.8623], ["Sr", 0.5267, 0.4057, 0.7744], ["O", 0.1905, 0.9676, 0.6941], ["O", 0.9962, 0.0589, 0.8593], ["O", 0.9508, 0.8098, 0.6577], ["Sr", 0.4704, 0.7763, 0.7018], ["Sr", 0.1815, 0.6837, 0.6439], ["Ti", 0.474, 0.6218, 0.9444], ["O", 0.8539, 0.1793, 0.9604], ["Ti", 0.7954, 0.286, 0.9309], ["Sr", 0.6973, 0.0781, 0.8076], ["O", 0.161, 0.8024, 0.9667], ["Sr", 0.0749, 0.0953, 0.7831], ["N", 0.1089, 0.6866, 0.857], ["Sr", 0.9002, 0.6881, 0.7757], ["Sr", 0.7601, 0.3206, 0.6533], ["O", 0.0533, 0.8063, 0.7331], ["Sr", 0.2391, 0.4202, 0.8212], ["Ti", 0.0648, 0.9855, 0.7197], ["O", 0.845, 0.431, 0.9093], ["O", 0.7053, 0.9662, 0.6783], ["Ti", 0.2042, 0.8223, 0.7129], ["N", 0.1626, 0.8482, 0.6116], ["N", 0.6733, 0.7527, 0.6461], ["O", 0.5369, 0.3423, 0.7253], ["O", 0.2122, 0.3373, 0.6976], ["N", 0.342, 0.6772, 0.9615], ["N", 0.1862, 0.3606, 0.6134], ["N", 0.6314, 0.8061, 0.8399], ["Sr", 0.7757, 0.0528, 0.8714], ["O", 0.3523, 0.6791, 0.6095], ["O", 0.9636, 0.2421, 0.7995], ["Ti", 0.1677, 0.4722, 0.6862], ["O", 0.9468, 0.2593, 0.9116], ["O", 0.8428, 0.1848, 0.6124], ["O", 0.5892, 0.5274, 0.8693], ["O", 0.8003, 0.9697, 0.9173], ["O", 0.2761, 0.3418, 0.7749], ["O", 0.9709, 0.0202, 0.6916], ["Ti", 0.4166, 0.4473, 0.8834], ["Ti", 0.6899, 0.6144, 0.6326], ["N", 0.3853, 0.921, 0.7272], ["N", 0.6094, 0.2041, 0.7655], ["Ti", 0.9408, 0.1215, 0.9332], ["O", 0.9189, 0.9435, 0.7475], ["O", 0.3463, 0.5017, 0.9164], ["N", 0.3316, 0.1592, 0.6113], ["O", 0.4831, 0.516, 0.8122], ["O", 0.4621, 0.9164, 0.7858], ["O", 0.8314, 0.7048, 0.9599], ["Ti", 0.2243, 0.3595, 0.7393], ["Sr", 0.6131, 0.9304, 0.633], ["O", 0.1797, 0.147, 0.7356], ["Ti", 0.6289, 0.6225, 0.8347], ["Ti", 0.3437, 0.9968, 0.6225], ["Sr", 0.8825, 0.6248, 0.6985], ["O", 0.3367, 0.6721, 0.8178], ["O", 0.7153, 0.2103, 0.8468], ["Ti", 0.0123, 0.3411, 0.6246], ["Ti", 0.3512, 0.5288, 0.6265], ["Sr", 0.4954, 0.4853, 0.6939], ["N", 0.4974, 0.4979, 0.9629], ["Sr", 0.1256, 0.9353, 0.9343], ["N", 0.3273, 0.5604, 0.6623], ["O", 0.3001, 0.1032, 0.964], ["O", 0.0766, 0.8962, 0.802], ["O", 0.6345, 0.6923, 0.9199]]}, "definitions": "The barrier for holes is the channel's valence edge less the insulator's, and that for electrons is the insulator's conduction edge less the channel's. By our own rule, the glass's valence edge passes over one filled level for every 20 anions, which in oxides usually puts it 0.2 to 0.7 eV under the highest, and with nitrogen can put it further. Its conduction edge passes over up to as many empty levels that are spread over fewer than ten atoms.", "run_times": ["r²SCAN and HSE06 on the channel's crystal (4 atoms): 11 s on 16 vCPUs (Intel Xeon).", "melt, quench and vibrations of the glass with PET-MAD, 6 runs (106 atoms): 2,241 to 2,331 s each on 4 vCPUs (AMD EPYC).", "r²SCAN relaxation of the glass in the DFT code, 6 runs (106 atoms): 180 to 660 s each on 16 vCPUs (AMD EPYC, Intel Xeon).", "levels of the glass in the DFT code, once with HSE06 and twice with dielectric-dependent PBE0, 6 runs (106 atoms): 313 to 678 s each on 16 vCPUs (AMD EPYC, Intel Xeon).", "melt and quench of the insulator on the channel with PET-MAD, 10 runs (291 atoms): 719 to 1,641 s each on 16 vCPUs (AMD EPYC, Intel Xeon).", "r²SCAN relaxation of the stack in the DFT code, 10 runs (381 atoms): 580 to 1,296 s each on 16 vCPUs (AMD EPYC, Intel Xeon)."]}